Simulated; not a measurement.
{"property": "migration barrier, by several methods", "host": "Si2N2O", "host_structure": "orthorhombic", "defect": "interstitial K", "charge": 1, "unpaired_electrons": 0, "definition": "The highest point of the lowest path that was found on which the guest can travel without end in at least one direction, counted from the defect's lowest form (a form is a relaxed local minimum), at a fixed charge and spin. As for diffusion in equilibrium, the path needn't pass through that form, though a guest that starts there has to get out of it first. The guest may take a host atom's site while that atom stays beside it (within 3.3 Å for the lowest form, unless the path has a lower one, and about 4.7 Å on the way, or 0.3 Å more in the larger cell). It leaves out the energy to form the defect, and any trapping at others. That path is r²SCAN's, for travel along [0 0 1]. Only this charge was tried. It needn't be the stable one at a given Fermi level.", "in_every_method": "The structures are r²SCAN's, in fixed supercells on the host's r²SCAN lattice, and the other methods' values are at those. A method shares the doubts of those that it builds on. There is no zero-point, thermal or spin–orbit term, and the two functionals have no added dispersion term. The values are for supercells with no spin polarisation, and a state with opposite moments on two parts of the defect can be lower. A charged cell has a uniform background, and no correction, which would nearly cancel in a barrier.", "check_against_measurements": "The only measured barriers of interstitials in oxides were of H, Li and He in TiO₂, SnO₂ and In₂O₃. The methods agreed far better with each other than with those. The search can miss a lower form or path, which no later method would mend, and a measured barrier can include trapping or be along a harder direction.", "methods": [{"method": "r²SCAN", "program": "dft", "how": "Plane-wave PAW DFT, on the host's r²SCAN lattice, with the supercell fixed and all atoms free. Forms were relaxed from many starts and joined by climbing-image elastic bands, in r²SCAN at 420 eV, in 80 sites with one mean-value k-point. The search then went on from its low forms and hops in 240 sites with the Γ point. In all it took 70 relaxations and 19 bands in r²SCAN. r²SCAN's barrier is from single points on the deciding structures, at 520 eV with one mean-value k-point. Those runs were made earlier, and aren't among the times below.", "known_error": "It missed 5 measured barriers in oxides by 0.42 eV on average (at worst 1.16 too low).", "barrier_eV": 0.91}, {"method": "HSE06", "program": "dft", "how": "r²SCAN's value, plus the change from r²SCAN to HSE06 in self-consistent single points, in 80 sites at 520 eV with one mean-value k-point.", "known_error": "It missed 5 measured barriers in oxides by 0.44 eV on average (at worst 1.17 too low).", "barrier_eV": 0.9}, {"method": "RPA+ on r²SCAN's orbitals", "program": "dft", "how": "r²SCAN's value, plus the change from r²SCAN to exact exchange with random-phase correlation and a local short-range correction, evaluated once on r²SCAN's orbitals. That is for the whole cell of 80 sites at 500 eV, without the cores' correlation, at the one k-point (½, ½, 0).", "known_error": "It missed 5 measured barriers in oxides by 0.47 eV on average (at worst 1.16 too low). Another k-point moved its change by up to 0.24 eV in a test with a small gap, and by 0.03 or less in four others.", "barrier_eV": 0.91, "each_run_with_its_scf": ["8.6 minutes on 32 vCPUs, with 16 GiB", "8.2 minutes on 32 vCPUs, with 16 GiB"]}, {"method": "RPA+ on HSE06's orbitals", "program": "dft", "how": "HSE06's value, plus the change from HSE06 to exact exchange with random-phase correlation and a local short-range correction, evaluated once on HSE06's orbitals. That is for the whole cell of 80 sites at 500 eV, without the cores' correlation, at the one k-point (½, ½, 0).", "known_error": "It missed 5 measured barriers in oxides by 0.47 eV on average (at worst 1.16 too low). Other k-points moved its change by up to 0.05 eV in five hops in Si and Ge.", "barrier_eV": 0.92, "each_run_with_its_scf": ["8.6 minutes on 32 vCPUs, with 24 GiB", "9.3 minutes on 32 vCPUs, with 24 GiB"]}, {"method": "CCSD(T) embedded in RPA+", "program": "dft", "how": "The value in RPA+ on HSE06's orbitals, plus the change when coupled cluster with singles, doubles and perturbative triples replaces it for 64 electrons on and around 1 K, 3 O and 4 N, in the same cell and at the same k-point. It keeps about 8 to 11 virtual natural orbitals for each occupied one, with an MP2 correction for more. The rest of the crystal stays in RPA+.", "known_error": "It missed 5 measured barriers in oxides by 0.46 eV on average (at worst 1.13 too low). A larger region or more virtual orbitals moved it by up to 0.03 eV in five simple closed-shell hops.", "barrier_eV": 0.92, "each_run_with_its_scf_and_rpa": ["34.9 minutes on 32 vCPUs, with 42 GiB", "33.7 minutes on 32 vCPUs, with 42 GiB"]}], "warnings_in_those_runs": {"correlation_precision": "With these settings, the correlated method runs partly below double precision."}, "structures": {"about": "r²SCAN's places in the smaller cell, in Å, of the atoms near the change, at the minimum and then at the saddle, where like atoms are paired by nearness. The saddle needn't lie beside the minimum, so the arrows needn't show a single hop, and an atom's periodic image may be nearer to the guest than the place that is shown. A star marks CCSD(T)'s region.", "unit_cell_ang": [[8.884, 0.0, 0.0], [0.0, 5.501, 0.0], [0.0, 0.0, 4.856]], "supercell_ang": [[8.884, -5.501, 0.0], [8.884, 5.501, 0.0], [0.0, -5.501, 9.712]], "atoms": ["K* 0.00 0.00 0.00 → 0.00 0.49 -1.20", "O* 0.00 2.39 -0.23 → 0.00 2.51 -0.07", "O* 0.00 -1.00 -2.54 → 0.00 -1.29 -2.79", "O* 0.00 -1.03 2.28 → 0.00 -0.96 2.19", "N* 2.44 1.29 -0.73 → 2.43 1.32 -0.72", "N* -2.44 1.29 -0.73 → -2.42 1.32 -0.72", "N* 2.03 -1.46 -0.75 → 1.91 -1.44 -0.76", "N* -2.03 -1.47 -0.75 → -1.91 -1.44 -0.76", "Si -1.60 -1.33 -2.42 → -1.61 -1.42 -2.47", "Si 1.60 -1.33 -2.42 → 1.61 -1.42 -2.47", "Si -2.92 -0.21 0.02 → -2.86 -0.21 0.02", "Si 2.92 -0.21 0.02 → 2.86 -0.21 0.02", "N -2.45 -0.07 1.68 → -2.48 -0.06 1.68", "N 2.45 -0.07 1.68 → 2.48 -0.06 1.68", "Si -1.60 2.61 0.02 → -1.62 2.64 0.07", "Si 1.60 2.61 0.02 → 1.62 2.65 0.07", "O 0.00 -3.15 -0.20 → 0.00 -3.30 -0.23", "N -2.48 -0.06 -3.17 → -2.42 -0.07 -3.15", "N 2.49 -0.06 -3.17 → 2.42 -0.07 -3.15", "Si 2.86 1.45 -2.41 → 2.83 1.44 -2.40", "Si -2.85 1.45 -2.41 → -2.83 1.44 -2.40", "Si 1.60 -1.33 2.48 → 1.57 -1.30 2.45", "Si -1.60 -1.33 2.48 → -1.57 -1.30 2.45"]}, "run_times": ["r²SCAN single point, in the DFT code, 2 runs (81 atoms): 7 s each on 16 vCPUs (AMD EPYC).", "HSE06 single point, in the DFT code, 2 runs (81 atoms): 26 to 30 s each on 16 vCPUs (AMD EPYC).", "RPA+ single point on r²SCAN's orbitals, in the DFT code, 2 runs (81 atoms): 495 to 517 s each on 32 vCPUs (AMD EPYC).", "RPA+ single point on HSE06's orbitals, in the DFT code, 2 runs (81 atoms): 515 to 557 s each on 32 vCPUs (AMD EPYC).", "CCSD(T) within RPA+ single point on HSE06's orbitals, in the DFT code, 2 runs (81 atoms): 2,023 to 2,094 s each on 32 vCPUs (AMD EPYC)."]}